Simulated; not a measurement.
{"formula": "Ba2SrTi2O7", "space_group": "I4/mmm", "property": "dielectric response", "method": {"name": "r²SCAN perturbation theory, at 0 K", "program": "dft", "known_error": "In our tests against measurements, in r²SCAN, electronic permittivities over 5, in transition metals' compounds, were typically 16% too high (12 crystals)."}, "notes": ["The indices and the reflectance, at normal incidence, hold well below the gap and above the vibrations, and the polarisability is by Clausius and Mossotti's relation. A single permittivity is a mean over directions, and the single index and the reflectance follow from the mean electronic permittivity. The principal indices are listed lowest first, and the birefringence is their spread.", "Tensors have x along a and y in the plane of a and b, and a Born tensor is that of the atom at its site's listed position, with a row for each direction of the field. An element's sites are numbered in the structure's order.", "The listed frequencies are harmonic, at Γ and transverse, with each degenerate set given once, and a negative one is imaginary. Stability away from Γ wasn't calculated.", "The remaining notes are on the crystal's structure and ground state.", "The gap in r²SCAN is typically 20 to 30% too narrow, by our tests."], "caution": "Some of these results are doubtful; see the notes after them.", "values": {"static_permittivity": null, "electronic_permittivity": 5.06, "ionic_permittivity": null, "refractive_index": 2.25, "principal_refractive_indices": [2.217, 2.265, 2.265], "birefringence": 0.048, "reflectance_below_the_gap": 0.148, "electronic_polarisability_Å3_per_formula_unit": 22.8, "static_permittivity_tensor": null, "electronic_permittivity_tensor": [[5.13, 0, 0], [0, 5.13, 0], [0, 0, 4.91]], "born_charges_e": [{"site": "Ba", "mean": 2.78, "tensor": [[2.69, 0, 0], [0, 2.69, 0], [0, 0, 2.97]]}, {"site": "Sr", "mean": 2.43, "tensor": [[2.54, 0, 0], [0, 2.54, 0], [0, 0, 2.22]]}, {"site": "Ti", "mean": 6.46, "tensor": [[6.82, 0, 0], [0, 6.82, 0], [0, 0, 5.75]]}, {"site": "O1", "mean": -2.98, "tensor": [[-1.96, 0, 0], [0, -1.96, 0], [0, 0, -5.01]]}, {"site": "O2", "mean": -2.84, "tensor": [[-2.29, 0, 0], [0, -2.29, 0], [0, 0, -3.94]]}, {"site": "O3", "mean": -3.07, "tensor": [[-5.42, 0, 0], [0, -2.1, 0], [0, 0, -1.69]]}], "infrared_active_frequencies_cm-1": [-111, 100, 155, 161, 168, 250, 300, 318, 467, 501, 697], "permittivity_that_each_adds": null, "other_optical_frequencies_cm-1": [-26, 93, 128, 176, 249, 271, 300, 318, 466, 480, 591], "highest_polar_longitudinal_frequency_cm-1": 753}, "structure": {"cell": {"a": 3.965, "c": 21.178}, "sites": [["Ba", "4e", 0, 0, 0.1826], ["Sr", "2a", 0, 0, 0], ["Ti", "4e", 0, 0, 0.4075], ["O", "2b", 0, 0, 0.5], ["O", "4e", 0, 0, 0.3149], ["O", "8g", 0, 0.5, 0.0908]], "relaxed_in": "r²SCAN", "starting_structure": "a calculated one, made by putting other elements into a structure from the Materials Project or the Crystallography Open Database and relaxing it with the learned potential PET-OMat"}, "ground_state": {"method": "r²SCAN", "program": "dft", "energy_above_hull_meV_per_atom": 10, "magnetic_order": "none"}, "notes_on_the_results": {"notes": ["The static permittivity is too unsure to count as a result. A vibration at Γ is imaginary, at 111i cm⁻¹, so in r²SCAN the crystal would distort, unless zero-point motion or heat holds it. The ions' response holds only at a minimum. Moving the atoms along the vibration at 111i cm⁻¹ would lower the space group to Imm2 or Fmm2, or further, depending on how its components are combined. From the electrons and the real vibrations alone, the static permittivity would be 11.5 in the plane of a and b and 28.0 along c, with a mean of 17.0. That leaves out a polar vibration that came out imaginary or at zero, so a real crystal's value may be far higher for a field along that vibration's dipole.", "The lowest optical vibration's kinetic energy is 57% O and 40% Ti, and the highest one's 97% O.", "By site, the lowest vibration's kinetic energy is 40% Ti, 35% O3 and 13% O1.", "The structure's symmetry forbids piezoelectricity."]}, "run_times": {"this_property": ["r²SCAN DFPT Γ-point phonons, permittivity and Born charges with their ground state (12 atoms, 100 k-points, further k-points of its own for the field's response): 41 s on 4 vCPUs (AMD EPYC 9R45)."]}}